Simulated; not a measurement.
{"formula": "LiSrTa2O6(OH)", "space_group": "Ama2", "property": "band gap", "method": {"name": "HSE06, without phonons or spin–orbit coupling, but for the values that name the coupling", "program": "dft", "known_error": "In our tests on 25 oxides of early transition metals to which it gave 2 to 4 eV, HSE06 missed the measured gap, mostly an edge of absorption, by 0.4 eV on average, and was usually too wide."}, "notes": ["The change that spin–orbit coupling makes to the gap is from HSE06 made self-consistent with it.", "Coordinates of k are in the reciprocal axes of the conventional cell."], "values": {"band_gap_eV": 3.88, "gap_type": "direct", "valence_top_at": "Γ", "conduction_bottom_at": "Γ", "least_direct_gap_eV": 3.88, "band_gap_with_spin_orbit_eV": 3.87, "least_direct_gap_with_spin_orbit_eV": 3.87}, "structure": {"cell": {"a": 5.562, "b": 5.531, "c": 18.736}, "sites": [["Li", "4a", 0, 0, 0], ["Sr", "4b", 0.25, 0.2483, 0.2437], ["Ta", "4b", 0.25, 0.2489, 0.6316], ["Ta", "4b", 0.25, 0.2478, 0.8587], ["O", "4a", 0, 0, 0.1239], ["O", "4a", 0, 0, 0.346], ["O", "4a", 0, 0, 0.6433], ["O", "4a", 0, 0, 0.8323], ["O", "4b", 0.25, 0.2054, 0.9539], ["O", "4b", 0.25, 0.2311, 0.5242], ["O", "4b", 0.25, 0.2863, 0.7351], ["H", "4b", 0.25, 0.0777, 0.4992]], "relaxed_in": "r²SCAN", "starting_structure": "a calculated one from the Materials Cloud three-dimensional crystals database, as copied in the data set Massive Atomic Diversity"}, "ground_state": {"method": "r²SCAN", "program": "dft", "energy_above_hull_meV_per_atom": 19, "band_gap_eV": 2.93, "band_gap_with_spin_orbit_eV": 2.91, "magnetic_order": "none"}, "notes_on_the_results": {"notes": ["The valence bands are as high at the zone-boundary point k = (0, 0, 1), to within 0.01 eV."]}, "run_times": {"this_property": ["HSE06 single point with band energies, 2 runs (24 atoms): 29 s (15 k-points, bands at 1 k-point) and 54 s (36 k-points, bands at 3 k-points) on 16 vCPUs (AMD EPYC).", "HSE06+SOC single point with band energies (24 atoms, 15 k-points, bands at 1 k-point): 2.1 min on 32 vCPUs (AMD EPYC).", "Together these used 90 vCPU-minutes."]}}